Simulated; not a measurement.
{"formula": "ZnAl2Te4", "space_group": "I-4", "property": "point defect", "of": {"defect": "interstitial H"}, "method": {"name": "r²SCAN+rVV10 supercell at one k-point, searched from several starting structures in PBEsol, corrected for its size, and set against HSE06's band edges", "program": "VASP 6.6.1, with our DFT code for the band edges and the permittivity, and pydefect 0.10.1 for the correction", "known_error": "Hydrogen's levels were 0.07 eV from measured ones on average in eight semiconductors; formation energies were 0.5 eV off for Schottky and Frenkel pairs, nearly all in halides, and a like calculation of neutral oxygen vacancies was 0.8 eV off."}, "notes": ["Charges from +1 to −1 were calculated, in a supercell of 56 atoms whose images lie 12.0 Å apart. There, at one mean-value k-point, away from Γ, VASP relaxed nine defect structures with PBEsol, and then, with r²SCAN+rVV10, the best at each charge that the defect held. A relaxation stops, often at its first step in the second functional, once it is predicted to gain under 4 meV more in the first or 8 meV in the second, and that gain is counted. One that runs out of steps may have up to 50 meV left. The size correction (after Kumagai and Oba) uses a static permittivity of 9.6 to 9.8 by axis.", "H₂ is taken as no richer than at 1000 K and 1 bar, and all else is at 0 K.", "Only its likeliest places were calculated, so a lower one may have been missed. Only the nearest neighbours are listed, so longer bonds may be left out. HSE06 often makes so wide a gap too narrow, by a few tenths of an eV or, in the widest, by over 2 eV, so levels may lie further from one edge or both than is given, and one just inside the true gap may be missed. The edges' error also passes into the formation energies of charged states, and of those with a shallow or localised carrier.", "The remaining notes are on the crystal's structure and ground state.", "The gap in r²SCAN+rVV10 is typically 20 to 30% too narrow, by our tests.", "With spin–orbit coupling a gap in r²SCAN+rVV10 is usually too narrow, so it needn't be nearer the real one than the gap without."], "caution": "Some of these results are doubtful; see the notes after them.", "structure": {"cell": {"a": 6, "c": 11.829}, "sites": [["Zn", "2a", 0, 0, 0], ["Al", "2b", 0, 0, 0.5], ["Al", "2c", 0, 0.5, 0.25], ["Te", "8g", 0.2349, 0.2617, 0.6328]], "relaxed_in": "r²SCAN+rVV10", "starting_structure": "a calculated one from the Materials Project"}, "values": {"host_band_gap_eV": 2.44, "stable_charges": [1, -1], "transition_levels": [{"charges": "+1/-1", "above_valence_band_eV": 1.04, "below_conduction_band_eV": 1.4}], "formation_energy_with_fermi_level_at_valence_band_top_eV": {"+1": 0.77, "-1": 2.85}, "formation_energy_with_fermi_level_in_mid_gap_eV": 1.63, "growth_for_these_energies": {"favours_the_defect": "most", "chemical_potentials_from_elements_at_0_K_eV": {"H": -0.71}, "in_equilibrium_with": ["H₂ gas at 1000 K and 1 bar"]}}, "ground_state": {"method": "r²SCAN+rVV10", "program": "our DFT code", "energy_above_hull_meV_per_atom": 0, "magnetic_order": "none"}, "notes_on_the_results": {"notes": ["Aligned by the mean electrostatic potential, HSE06's valence-band top lies 0.26 eV below r²SCAN+rVV10's, and its conduction-band bottom 0.15 eV above r²SCAN+rVV10's, whose gap is 2.04 eV with the supercell's settings. These values leave out spin–orbit coupling, which narrows the ground state's gap by 0.27 eV. Unless it is said below, a deep level stays put while those edges move, so its depth changes by that edge's shift.", "The level (+1/−1) takes more than one electron at once (negative U), and there the charge 0 lies 0.47 eV higher with its hole self-trapped (and its self-interaction taken out).", "At a charge of +1, it has 1 Te at 1.70 Å. At a charge of −1, it has 2 Al at 1.78 Å.", "The following capture's numbers are only for information, and aren't settled, since one of its two states is never stable. At a charge of 0 the defect can capture an electron from the conduction-band bottom, which frees 1.87 eV. The atoms then move, by 5.4 amu^½ Å in mass-weighted distance, and give 0.47 eV to phonons, so the emission peaks at 1.40 eV. Of that relaxation, 0.07 eV is the correction for the cell's size, mostly for the ions' polarisation beyond it. The motion and its forces are only those within the cell. By the forces that set off that motion, the phonons' mean energy is 21 meV, and so the Huang–Rhys factor is 22. That makes the band 0.23 eV wide at half its height in the cold, and 0.38 eV at 300 K. The two states' parabolas cross 1.1 eV up, which is the classical barrier to capture without light. Any error in HSE06's gap passes into these energies. This capture is at the level (0/−1), 0.57 eV above the valence-band top and 1.87 eV below the conduction-band bottom. That isn't among the levels above, since the state at a charge of 0 misses being stable by 0.47 eV where it comes nearest. In that state the hole traps itself. It is shared by two Te, which close from 4.29 to 3.84 Å and hold 46% and 30% of its orbital.", "With the Fermi level at the valence-band top, the formation energy is 2.28 eV at a charge of 0. By these runs that charge is never stable."]}, "run_times": {"this_property": ["Our DFT code, r²SCAN single point, 2 runs (7 atoms): 8 s (4×4×4 k-mesh) and 13 s (200 k-points) on 4 vCPUs (AMD EPYC).", "Our DFT code, r²SCAN single point with band energies, 3 runs (7 atoms): from 8 s (5×5×5 k-mesh, bands at 4 k-points) to 15 s (4×4×4 k-mesh, bands at 62 k-points) on 4 vCPUs (AMD EPYC), summing to 37 s.", "Our DFT code, HSE06 single point with band energies (7 atoms, 4×4×4 k-mesh, bands at 2 k-points): 48 s on 16 vCPUs (AMD EPYC).", "Our DFT code, r²SCAN DFPT Γ-point phonons, permittivity and Born charges with their ground state (7 atoms, 75 k-points, 7×7×7 k-mesh for the density and further k-points of its own for the field's response): 44 s on 16 vCPUs (AMD EPYC).", "pydefect, finite-size charge corrections, 17 runs: 2 to 4 s each on 4 vCPUs (AMD EPYC), summing to 51 s.", "Its runs, timed or not, include those on the perfect crystal, and any on an element, but not those behind its hull of competing phases."]}}